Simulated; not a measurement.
{"formula": "Na2Cu2Si4O11·2H2O", "space_group": "P-1", "property": "magnetic ordering temperature, exchange couplings and magnons", "method": {"name": "r²SCAN+U (U = 3 eV on Cu) fit to collinear orders' energies, with a classical Monte Carlo", "program": "The DFT code and UppASD 6.0.2", "known_error": "Our tests had too few crystals with such spins to give its error."}, "notes": ["These values belong to the calculated collinear order, which may well not be the real one, and another order would have others.", "The couplings are from the energies of collinear orders, with the relaxed crystal held. 17 runs were made, in cells of up to 50 atoms. The k-meshes have 24 to 40 points.", "Without a U, this fit gave KCuF₃ five times its measured temperature, so with spins on Cu its temperatures may be far too high.", "The model leaves out anisotropy, which can hold a collinear order against a small gain.", "The Curie–Weiss temperature is much rougher than an ordering temperature, and can have the wrong sign where couplings compete.", "A coupling's neighbours are the number of such pairs that an atom of its first site has, on average.", "With the same couplings, quantum spins S would have mean-field and Curie–Weiss temperatures (S + 1)/S times as large as these classical ones.", "With a U the couplings and magnons may still be too strong. Classical spins order too low, which can hide that in the temperature.", "The remaining notes are on the crystal's structure and ground state.", "In our tests on ten oxides and oxychlorides of divalent Cu, the gap in r²SCAN with a U missed measured ones by 0.4 eV on average, and was from 1.0 too narrow to 0.4 too wide.", "r²SCAN+U can choose the wrong magnetic order, or give one to a crystal that really has none."], "caution": "Some of these results are doubtful; see the notes after them.", "values": {"neel_temperature_K": null, "mean_field_temperature_K": null, "curie_weiss_temperature_K": -33, "model_keeps_the_order": false, "magnon_bandwidth_meV": null, "mean_spins_with_what_they_induce_μB": {"Cu": 1.0}, "chief_couplings": [{"pair": "Cu–Cu", "distance_Å": 3.01, "neighbours": 1, "spins": "opposed", "J_meV": -5.59}, {"pair": "Cu–Cu", "distance_Å": 3.12, "neighbours": 1, "spins": "opposed", "J_meV": -0.11}, {"pair": "Cu–Cu", "distance_Å": 5.22, "neighbours": 2, "spins": "parallel", "J_meV": 0.01}, {"pair": "Cu–Cu", "distance_Å": 5.34, "neighbours": 1, "spins": "opposed", "J_meV": -1.46}, {"pair": "Cu–Cu", "distance_Å": 6.4, "neighbours": 2, "spins": "parallel", "J_meV": -0.73}]}, "structure": {"cell": {"a": 5.219, "b": 6.398, "c": 8.512, "alpha": 100.83, "beta": 94.42, "gamma": 102.6}, "sites": [["Na", "2i", 0.1423, 0.6386, 0.2993], ["Cu", "2i", 0.2945, 0.1118, 0.5677], ["H", "2i", 0.347, 0.7583, 0.0065], ["H", "2i", 0.4107, 0.2863, 0.9049], ["Si", "2i", 0.0367, 0.1216, 0.188], ["Si", "2i", 0.3832, 0.6608, 0.6692], ["O", "1a", 0, 0, 0], ["O", "2i", 0.0019, 0.0415, 0.6911], ["O", "2i", 0.1804, 0.726, 0.8025], ["O", "2i", 0.2635, 0.4099, 0.5891], ["O", "2i", 0.3262, 0.2952, 0.2247], ["O", "2i", 0.3913, 0.8264, 0.5455], ["O", "2i", 0.4211, 0.7469, 0.1124]], "relaxed_in": "r²SCAN+U (U = 3 eV on Cu)", "starting_structure": "a measured one from the Crystallography Open Database"}, "measured": ["Measurements find no magnetic order, at a low temperature, by magnetic susceptibility and specific heat (with a singlet ground state; Moreira Dos Santos et al., Physical Review B, 2005)."], "ground_state": {"method": "r²SCAN+U", "program": "dft", "energy_above_hull_meV_per_atom": 9, "magnetic_order": "antiferromagnetic"}, "notes_on_the_results": {"notes": ["They are fitted to E = −Σ J e·e over pairs of unit vectors, so a positive J favours parallel spins. There are 8 couplings, out to 7.9 Å, which take in those of longer bonds. Of the couplings, 3 are too small to tell from none, and taken as none. The fit misses the energies by 0.01 meV per spin, where those energies span 7.2 meV per spin.", "All of one atom's couplings add up to: Cu +5.71 meV. In such a sum each counts as positive where it favours this order. In the model, parallel spins lie 7.1 meV per spin above this order, with the structure held.", "Cooled in UppASD, the model ends in a spiral or canted state, 0.10 meV per spin below this order. That gain is 3.2% of the cooled state's energy. In that state the Cu–Cu pairs at 5.34 Å that are opposed in this order have a mean cosine of −0.12, and the Cu–Cu pairs at 6.40 Å that are parallel in this order have a mean cosine of −0.14.", "In a classical Monte Carlo (UppASD) the cooled state orders at 0.98 K, against 23 K in mean field. Since that state isn't the collinear order that was calculated, neither of its temperatures is given as a value. In one direction its order has next to no stiffness, since its layers or chains are hardly coupled or since couplings cancel, and a lone layer or chain of such spins never quite orders. So the Monte Carlo's figure is only an estimate: the temperature at which the order spreads across the finite sample that was simulated, or across one of its layers. Whether and where the real crystal orders would depend on its anisotropy and on quantum fluctuations, which are left out."]}, "run_times": {"this_property": ["r²SCAN+U single point, 17 runs (spin-polarised): from 15 s to 29 s (both of those: 50 atoms, 24 k-points) on 16 vCPUs (AMD EPYC), summing to 6.3 min.", "UppASD, classical Heisenberg Monte Carlo temperature scan with the model's ground state (2 spins and 7 couplings per cell, supercells of some thousands of spins): 2.2 min on 16 vCPUs (AMD EPYC).", "Together these used 2.3 vCPU-hours."]}}